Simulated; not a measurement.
{"formula": "Ag5IO6", "space_group": "R-3c", "property": "relaxed structure and ground state", "method": {"name": "PBEsol", "program": "VASP 6.6.1", "in_general": "The crystal is relaxed with density functional theory in VASP, a plane-wave PAW code, using PBEsol, a GGA functional, with spin. DFT starts from a learned potential's guess (PET-MAD or PET-OMat) where that lies near the starting structure, and from the starting structure too where the guess goes far. A few collinear magnetic orders are tried wherever a moment survives, and the relaxation keeps the starting symmetry unless such an order lowers it. All this is at 0 K, for perfectly ordered crystals, without zero-point energy, spin–orbit coupling, a Hubbard U or long-range dispersion forces. VASP gives the energies, forces and stresses, and our own optimiser moves the atoms and the cell, with the stress corrected for the finite cutoff."}, "structure": {"cell": {"a": 5.833, "c": 32.597}, "sites": [["Ag", "12c", 0, 0, 0.1463], ["Ag", "18e", 0.2951, 0, 0.25], ["I", "6b", 0, 0, 0], ["O", "36f", 0.0605, 0.2968, 0.4665]], "relaxed_in": "PBEsol", "starting_structure": "a measured one from the Crystallography Open Database", "before_relaxation": {"space_group": "R-3c", "cell": {"a": 5.937, "c": 32.147}, "sites": [["Ag", "12c", 0, 0, 0.1555], ["Ag", "18e", 0.3046, 0, 0.25], ["I", "6b", 0, 0, 0], ["O", "36f", 0.033, 0.2779, 0.4659]]}}, "values": {"volume_Å3_per_atom": 13.34, "density_g_per_cm3": 7.91, "formation_energy_eV_per_atom": -0.192, "band_gap_eV": 0.09, "least_direct_gap_eV": 0.12, "magnetic_order": "none"}, "measured": ["Measured at an unlisted temperature: a = 5.937 Å and c = 32.147 Å (Kovalevskiy and Jansen, Zeitschrift für anorganische und allgemeine Chemie, 2006; COD 1509923). The relaxed volume is 2.1% smaller. In the measured cell, the relaxed fractional coordinates put every atom within 0.30 Å of its measured place."], "notes_on_the_results": {"notes": ["Relaxed Ag₅IO₆: space group R-3c, 24 atoms in the primitive cell, 13.34 Å³ per atom, 7.91 g/cm³", "Neighbours: Ag1 has 6 O (3 at 2.45 and 3 at 2.61 Å) and 3 Ag at 2.91 Å. Ag2 has 6 O (2 at 2.16, 2 at 2.76 and 2 at 2.81 Å, the nearest two 161° apart) and 4 Ag (2 at 2.91 and 2 at 2.98 Å). I has 6 O at 1.92 Å [IO₆ octahedron]. O has 1 I at 1.92 Å and 5 Ag (1 at 2.16 and 4 at 2.45 to 2.81 Å).", "DFT ends in this structure both from the starting structure and from a learned potential's guess.", "Formation energy: −0.192 eV per atom, from fcc Ag (space group Fm-3m), solid I₂ (space group Cmce) and O₂ molecules.", "Magnetism: no moments. No lower state came from starting with parallel or opposed spins.", "Band gap (PBEsol): 0.09 eV, indirect, from a point near k = (0.02, 0.34, 0.16) to Γ. The least direct gap is 0.12 eV, at Γ. Here k is in the reciprocal axes of the conventional cell."]}, "run_times": {"this_calculation": ["VASP, PBEsol single point, 11 runs: from 41 s (24 atoms, 49 k-points, light settings) to 4.4 min (48 atoms, 25 k-points, spin-polarised, light settings) on 32 vCPUs, summing to 19 min.", "The learned potential PET-OMat, finite-difference Hessian to precondition DFT's relaxation, 2 runs (24 atoms): 9 to 10 s each on 4 vCPUs.", "VASP, PBEsol relaxation, 2 runs (24 atoms): 3.5 min (64 k-points, 4 steps) and 12 min (32 k-points, 7 steps) on 32 vCPUs (Intel Xeon).", "VASP, PBEsol single point with band energies (24 atoms, 196 k-points, bands at 97 k-points): 8.7 min on 32 vCPUs (AMD EPYC).", "Together these used 23 vCPU-hours."]}}